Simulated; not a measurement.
{"formula": "Rb2AgFeCl6", "space_group": "Fm-3m", "property": "Bader charges", "method": {"name": "r²SCAN+U+rVV10 (U = 2.5 eV on Fe), with Bader's analysis of the density", "program": "our DFT code", "known_error": "In our tests on over 100 crystals, our DFT code's and VASP's mean charges of an element differed by 0.01 e in the median, and by about 0.3 e at most, in perchlorates, where our DFT code's match a calculation with all the electrons."}, "notes": ["A Bader charge is not an oxidation state: in a salt it's usually smaller, and in an alloy it also counts how the atoms share the space.", "Our own script averages the atoms' charges, and gives any maximum of the density on a bond between two like atoms of a non-metal or metalloid to those atoms.", "The remaining notes are on the crystal's structure and ground state.", "In our tests on five chlorides and bromides, the gap in r²SCAN with a U was up to 1.5 eV too narrow.", "r²SCAN+U+rVV10 can choose the wrong magnetic order, or give one to a crystal that really has none."], "caution": "The crystal's structure or ground state is in some doubt; see the notes after the results.", "structure": {"cell": {"a": 10.073}, "sites": [["Rb", "8c", 0.25, 0.25, 0.25], ["Ag", "4a", 0, 0, 0], ["Fe", "4b", 0.5, 0.5, 0.5], ["Cl", "24e", 0.2623, 0, 0]], "relaxed_in": "r²SCAN+U+rVV10 (U = 2.5 eV on Fe)", "starting_structure": "a calculated one from the Alexandria database"}, "values": {"mean_charges_e": {"Rb": 0.89, "Ag": 0.69, "Fe": 1.65, "Cl": -0.68}, "mean_basin_volumes_Å3": {"Rb": 27.8, "Ag": 17.5, "Fe": 9.2, "Cl": 28.9}}, "ground_state": {"method": "r²SCAN+U+rVV10", "program": "our DFT code", "energy_above_hull_meV_per_atom": 0, "magnetic_order": "antiferromagnetic"}, "notes_on_the_results": {"notes": ["The remaining notes are on the crystal's structure and ground state.", "In its magnetic order, a distortion strains the crystal by up to 0.5% and shifts atoms by up to 0.01 Å, which is averaged out in the structure that is given."]}, "run_times": {"this_property": ["Our DFT code, r²SCAN+U+rVV10 single point with Bader charges (20 atoms, 72 k-points, spin-polarised): 47 s on 16 vCPUs (Intel Xeon)."]}}